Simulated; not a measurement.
{"what": "The passage of one Ta atom through monolayer 1H-MoS₂ with two neighbouring S vacancies in the upper face.", "series": ["Metals through monolayer 1H-MoS₂ with two neighbouring S vacancies in the upper face (the metal changes)", "Ta through openings in monolayer 1H-MoS₂ (the opening changes)"], "method": "Plane-wave PAW DFT in our DFT code, with a smooth cutoff about 450 eV, Gaussian smearing of 0.01 eV, a dipole correction and a search for lower electronic states at each minimum and top. Structures, and every value that names no other method, are from r²SCAN+rVV10 on Γ alone, at its own lattice constant. The values of HSE06+rVV10, rev-vdW-DF2, RPBE are single points at those structures, and not their own minima or saddles. HSE06's rVV10 has our DFT code's own fitted damping. RPBE has no dispersion. Each value under energies includes the change that r²SCAN+rVV10 gave on a Γ-centred 3×3 k-mesh. The periodic cell is neutral, with one guest, and the sheet free-standing, with no substrate, metal film or field. Energies are static, with no zero-point or thermal terms, and with collinear spin and no spin–orbit coupling.", "search": "The learned potential PET-MAD-S 1.6 proposed the structures: it dropped the atom on up to ten spots of each face (or of one, where they're alike) and put it at 16 random places in the sheet, all within 2.3 Å of the defect's middle, and relaxed 14 ways through, of which 2 had their minima relaxed in DFT. The minima and tops given here were then relaxed in r²SCAN+rVV10, with every atom free and the cell fixed, the tops by a climbing elastic band. The atom was also dropped into the widest channel in r²SCAN+rVV10 itself. The path is the lowest over all those hops, which may be joined through copies by symmetry. Hops that looked far lower than the highest weren't climbed. No path was tried on which the atom stays behind in place of one of the sheet's, so a lower route may exist.", "lab_check": "The barriers are unchecked, as we found no measured one for a metal's passage through a known opening. Against related measurements, mostly on supported sheets or bulk crystals, r²SCAN+rVV10 missed two of our marks. Taking a top under the free atom's energy plus 0.3 eV as passable, it gave 4 of 5 reported outcomes (3 of them inferred with DFT's help), but not the only one that was blocked, Au at bilayer silica. For K on graphene it gave a binding 46% (0.46 eV) stronger, and a height just over 7% lower, than those on graphite, against marks of 25% and 7%. It met our marks on 6 bond lengths in graphene's holes (1.2% off on average; 4 are EXAFS fits of N-doped carbon powders) and on adatoms' sites and magnetism (5 of 6 right, but not Co's site).", "known_errors": "The search can miss a lower path or minimum. A second one, with other random starts and twice the effort, moved 5 of 58 random cases' barriers by over 0.1 eV: one down by 0.4 eV (53%), and four up by 8 to 14%. Another learned potential led DFT to a barrier over 0.1 eV lower in 2 of 27 (by 4 to 5%), and to such a deeper minimum in 1 of 28 (by 7% of its binding). Cells about twice as large moved 10 barriers by 0.05 eV on average (1.5% of their mean, but 45% of the smallest), and their binding energies by up to 7%, though the cases that depend most on the k-mesh weren't among them. In 4 cases VASP, on the same structures, differed by up to 0.02 eV in the barrier (at most 8%) and up to 0.13 eV in the binding energy (29% of that one).", "definitions": "A minimum counts if the guest has pulled none of the sheet's atoms from its place and lies within 3.1 Å of the defect's axis, or else only where no other was found. A landing is the lowest such one that an atom dropped from that side relaxed into, which can lie within the sheet, or at which the proposed paths stopped at over 2.1 Å from the middle on that side, if the way from there has the same top. A barrier is the path's top over that landing, so it leaves out the energy to get away again afterwards. The binding energy is the free atom's and the empty sheet's, less that of the deepest minimum that counts, which needn't lie on the path. A height is over the sheet's middle plane, as that lies about the atom. The solid metal is bcc Ta.", "empty_sheet": {"cell": "Mo27S52", "unstrained_lattice_constant_A": 3.172, "faces_are_alike": false, "widest_straight_channel_radius_to_the_nuclei_A": 1.65, "cell_moment_muB": {"r²SCAN+rVV10": 0.0, "HSE06+rVV10": 0.0, "rev-vdW-DF2": 0.0, "RPBE": 0.0}, "highest_filled_and_lowest_empty_level_from_the_upper_vacuum_eV": {"r²SCAN+rVV10": [-6.02, -4.98], "HSE06+rVV10": [-6.29, -4.82]}, "about": "This is the lowest form that was found from starts near the plain cut. One whose atoms have hopped to other sites could be lower.", "largest_move_as_the_opening_relaxed_A": 0.29}, "free_atom_moment_muB": {"r²SCAN+rVV10": 3.0, "HSE06+rVV10": 3.0, "rev-vdW-DF2": 3.0, "RPBE": 3.0}, "outcome": "On the way from below the atom meets a trap, out of which it has to climb about 3.2 eV in r²SCAN+rVV10, more than the barrier from that side. A negative barrier means that those single points put the top's structure under the landing's, so that they show no barrier at that structure. In r²SCAN+rVV10 the opening holds the atom 4.0 eV more tightly than the perfect sheet does, so getting away costs more than passing.", "energies": {"barrier_from_above_eV": {"r²SCAN+rVV10": 3.11, "HSE06+rVV10": 2.9, "rev-vdW-DF2": 3.05, "RPBE": 3.26}, "barrier_from_below_eV": {"r²SCAN+rVV10": 0.2, "HSE06+rVV10": -0.12, "rev-vdW-DF2": 0.24, "RPBE": 0.44}, "binding_energy_eV": {"r²SCAN+rVV10": 7.14, "HSE06+rVV10": 7.3, "rev-vdW-DF2": 7.04, "RPBE": 6.14}, "top_over_the_free_atom_eV": {"r²SCAN+rVV10": -4.02, "HSE06+rVV10": -4.4, "rev-vdW-DF2": -3.99, "RPBE": -2.88}, "deepest_minimum_over_the_solid_metal_eV": {"r²SCAN+rVV10": 1.17}, "top_over_the_solid_metal_eV": {"r²SCAN+rVV10": 4.28}, "deepest_minimum_over_an_adatom_on_the_perfect_sheet_eV": {"r²SCAN+rVV10": -4.02, "HSE06+rVV10": -4.38, "rev-vdW-DF2": -3.87, "RPBE": -3.83}, "top_over_an_adatom_on_the_perfect_sheet_eV": {"r²SCAN+rVV10": -0.9, "HSE06+rVV10": -1.48, "rev-vdW-DF2": -0.82, "RPBE": -0.57}}, "agreement": {"barrier_from_above": "The 4 functionals span 0.36 eV (12% of r²SCAN+rVV10's value), and agree on the sign.", "binding_energy": "The 4 functionals span 1.16 eV (16% of r²SCAN+rVV10's value), and agree on the sign.", "top_over_the_free_atom": "The 4 functionals span 1.52 eV (38% of r²SCAN+rVV10's value), and agree on the sign."}, "rates": {"about": "log₁₀ of the passages a second of an atom at the upper landing, by Arrhenius's law with an assumed, and not calculated, attempt frequency of 10¹³ per second. It leaves out getting away on the far side, and the atom's leaving by easier ways.", "at_100_C": {"r²SCAN+rVV10": -29.0, "HSE06+rVV10": -26.2, "rev-vdW-DF2": -28.2, "RPBE": -31.0, "spread_in_decades": 4.9}, "at_400_C": {"r²SCAN+rVV10": -10.3, "HSE06+rVV10": -8.7, "rev-vdW-DF2": -9.8, "RPBE": -11.4, "spread_in_decades": 2.7}}, "landing_from_above": {"height_A": 1.86, "nearest_neighbours_A": {"Mo": [2.48, 2.61, 2.77], "S": [2.54, 2.65]}, "guest_hirshfeld_moment_muB": 0.1, "guest_bader_charge_e": 1.0, "largest_move_of_a_sheet_atom_A": 0.26, "cell_moment_muB": {"r²SCAN+rVV10": 1.0, "HSE06+rVV10": 1.0, "rev-vdW-DF2": 1.0, "RPBE": 1.0}, "highest_filled_and_lowest_empty_level_from_the_upper_vacuum_eV": {"r²SCAN+rVV10": [-5.23, -4.64], "HSE06+rVV10": [-5.56, -4.48]}}, "landing_from_below": {"height_A": -2.2, "nearest_neighbours_A": {"S": [2.23, 2.33, 2.33], "Mo": [2.43]}, "guest_hirshfeld_moment_muB": 0.46, "guest_bader_charge_e": 1.42, "sheet_bonds_opened": ["Mo–S from 2.37 to 3.58 Å"], "largest_move_of_a_sheet_atom_A": 0.85, "cell_moment_muB": {"r²SCAN+rVV10": 1.0, "HSE06+rVV10": 1.0, "rev-vdW-DF2": 1.0, "RPBE": 1.0}, "highest_filled_and_lowest_empty_level_from_the_upper_vacuum_eV": {"r²SCAN+rVV10": [-5.44, -4.98], "HSE06+rVV10": [-5.75, -4.89]}}, "top_of_the_path": {"height_A": 0.35, "nearest_neighbours_A": {"S": [2.4, 2.54, 2.59, 2.76], "Mo": [2.48, 2.52, 2.82, 2.86]}, "guest_hirshfeld_moment_muB": 0.21, "guest_bader_charge_e": 1.17, "sheet_bonds_opened": ["Mo–S from 2.35 to 4.10 Å"], "sheet_bonds_made": ["Mo–S from 3.99 to 2.53 Å"], "largest_move_of_a_sheet_atom_A": 1.66, "cell_moment_muB": {"r²SCAN+rVV10": 1.0, "HSE06+rVV10": 1.0, "rev-vdW-DF2": 1.0, "RPBE": 1.0}, "highest_filled_and_lowest_empty_level_from_the_upper_vacuum_eV": {"r²SCAN+rVV10": [-5.55, -5.04], "HSE06+rVV10": [-5.86, -4.92]}, "energy_of_bending_the_sheet_alone_eV": 5.1}, "lower_minimum_with_an_atom_of_the_sheet_out_of_its_place": {"under_the_deepest_that_counts_eV": 0.11, "height_A": -0.34, "from_the_axis_A": 0.89, "nearest_neighbours_A": {"S": [2.38, 2.38, 2.4, 2.48], "Mo": [2.49, 3.06, 3.11, 3.13, 3.17, 3.19, 3.21]}, "sheet_bonds_opened": ["Mo–S from 2.35 to 3.56 Å", "Mo–S from 2.35 to 4.38 Å", "Mo–S from 2.37 to 4.57 Å"], "sheet_bonds_made": ["Mo–S from 3.68 to 2.48 Å"]}, "path": {"about": "From above to below, in r²SCAN+rVV10, without the finer mesh. Energies count from the landing from above, and the images' include the smearing's entropy.", "steps": [{"minimum_eV": 0.0, "height_A": 1.86, "nearest_neighbours_A": {"Mo": [2.48, 2.61, 2.77], "S": [2.54, 2.65]}}, {"hop": "climbed", "top_eV": 3.09, "images_height_A": [1.86, 1.47, 1.07, 0.56, 0.35, -0.24, -0.21, -0.33, -0.61], "images_eV": [0.0, 1.14, 2.26, 2.94, 3.09, 1.47, 0.13, -0.11, 1.4], "images_cell_moment_muB": [1.0, 1.0, 1.0, 1.0, 1.0, 1.0, 1.0, 1.0, 1.0], "its_dips_relaxed": [{"minimum_eV": -0.11, "height_A": -0.34, "nearest_neighbours_A": {"S": [2.38, 2.38, 2.4, 2.48], "Mo": [2.49, 3.06, 3.11, 3.13, 3.17, 3.19, 3.21]}}]}, {"minimum_eV": 1.4, "height_A": -0.61, "nearest_neighbours_A": {"S": [2.33, 2.34, 2.46, 2.46], "Mo": [2.46, 2.77, 2.86, 3.1, 3.27]}}, {"hop": "climbed", "top_eV": 2.98, "images_height_A": [-0.61, -0.9, -1.21, -1.71, -2.09, -2.2], "images_eV": [1.4, 1.57, 1.75, 2.31, 2.98, 2.89], "images_cell_moment_muB": [1.0, 1.0, 1.0, 1.0, 1.0, 1.0]}, {"minimum_eV": 2.89, "height_A": -2.2, "nearest_neighbours_A": {"S": [2.23, 2.33, 2.33], "Mo": [2.43]}}], "crosses_this_far_from_the_axis_A": 0.9, "higher_paths_tops_eV": [3.97]}, "structures": {"about": "Cartesian positions in Å, from r²SCAN+rVV10, of the guest and of 24 of the sheet's atoms about its way.", "cell": [[14.276, 8.242, 0.0], [-14.276, 8.242, 0.0], [0.0, 0.0, 17.0]], "empty": ["Mo 3.93 -3.19 -0.04", "Mo 2.29 -0.49 -0.14", "S 3.82 -1.36 1.50", "S 3.97 -1.36 -1.61", "S -3.85 1.38 1.53", "S -3.96 1.39 -1.58", "Mo -0.72 -0.41 -0.17", "S 0.77 -1.40 -1.71", "Mo -2.32 2.27 -0.09", "S -0.82 1.36 -1.71", "Mo 0.72 2.22 -0.14", "S 2.13 1.23 1.49", "S 2.38 1.37 -1.64", "S 0.73 3.99 1.50", "S 0.81 4.11 -1.61", "Mo -2.32 -3.16 -0.01", "S -0.73 -4.03 1.53", "S -0.78 -4.13 -1.58", "Mo 0.80 -3.15 -0.09", "S 2.34 -4.04 1.52", "S 2.36 -4.14 -1.60", "Mo -3.89 -0.43 -0.01", "S -2.17 -1.25 1.49", "S -2.34 -1.35 -1.62"], "landing_from_above": ["Ta 0.58 -1.01 1.60", "Mo 3.97 -3.23 -0.07", "Mo 2.33 -0.46 -0.26", "S 3.80 -1.39 1.44", "S 4.04 -1.42 -1.67", "S -3.82 1.41 1.48", "S -4.01 1.36 -1.63", "Mo -0.72 -0.42 -0.42", "S 0.84 -1.42 -1.88", "Mo -2.36 2.32 -0.19", "S -0.80 1.48 -1.82", "Mo 0.70 2.19 -0.14", "S 1.98 1.11 1.59", "S 2.37 1.46 -1.65", "S 0.70 3.97 1.50", "S 0.81 4.13 -1.57", "Mo -2.33 -3.15 -0.02", "S -0.70 -3.96 1.54", "S -0.82 -4.13 -1.59", "Mo 0.83 -3.14 -0.15", "S 2.36 -4.03 1.49", "S 2.43 -4.17 -1.63", "Mo -3.89 -0.43 -0.03", "S -2.05 -1.20 1.46", "S -2.48 -1.43 -1.71"], "landing_from_below": ["Ta -1.02 -0.58 -2.49", "Mo 3.95 -3.21 -0.02", "Mo 2.40 -0.54 -0.13", "S 3.86 -1.40 1.55", "S 4.08 -1.37 -1.59", "S -3.82 1.34 1.42", "S -4.05 1.42 -1.67", "Mo -0.32 -0.18 -0.20", "S 1.02 -1.49 -1.81", "Mo -2.38 2.34 -0.21", "S -0.78 1.63 -1.81", "Mo 0.74 2.34 -0.13", "S 2.09 1.20 1.49", "S 2.44 1.41 -1.60", "S 0.71 4.04 1.55", "S 0.85 4.22 -1.59", "Mo -2.35 -3.21 -0.17", "S -0.75 -3.98 1.42", "S -0.79 -4.22 -1.67", "Mo 0.84 -3.23 -0.20", "S 2.31 -4.03 1.50", "S 2.44 -4.22 -1.63", "Mo -3.96 -0.43 -0.17", "S -2.06 -1.19 1.13", "S -2.92 -1.69 -2.13"], "top_of_the_path": ["Ta -0.21 -1.43 0.45", "Mo 4.02 -3.27 -0.13", "Mo 2.41 -0.57 -0.15", "S 3.90 -1.47 1.46", "S 4.04 -1.40 -1.67", "S -3.81 1.46 1.58", "S -4.07 1.33 -1.61", "Mo -1.55 0.68 0.77", "S 0.88 -1.53 -1.68", "Mo -2.57 2.62 -0.25", "S -0.94 1.40 -1.43", "Mo 0.73 2.22 -0.03", "S 2.22 1.18 1.53", "S 2.34 1.33 -1.59", "S 0.69 4.02 1.53", "S 0.79 4.06 -1.57", "Mo -2.40 -3.24 0.10", "S -0.59 -3.94 1.52", "S -0.85 -4.18 -1.62", "Mo 1.03 -3.46 -0.28", "S 2.48 -4.19 1.42", "S 2.59 -4.32 -1.80", "Mo -4.02 -0.47 0.12", "S -2.38 -1.39 1.86", "S -2.15 -1.26 -1.18"]}, "run_times": ["relaxation with r²SCAN+rVV10 in our DFT code (3 atoms): 6 s on 8 vCPUs (AMD EPYC).", "starting structures, relaxed by the learned potential PET-MAD-S 1.6 (79 atoms): 52 s on 4 vCPUs (AMD EPYC).", "r²SCAN+rVV10 relaxations in our DFT code, with searches for lower electronic states, 32 runs (79 to 80 atoms): 93 to 1,511 s each on 16 vCPUs (AMD EPYC, Intel Xeon).", "a search for resting places and paths, by the learned potential PET-MAD-S 1.6 (80 atoms): 2,277 s on 8 vCPUs (AMD EPYC).", "r²SCAN+rVV10 climbing elastic band in our DFT code, with a search for lower electronic states at its top, 5 runs (80 atoms): 1,245 to 2,191 s each on 16 vCPUs (AMD EPYC).", "single points in our DFT code, with searches for lower electronic states, by r²SCAN+rVV10, rev-vdW-DF2, RPBE, 5 runs (1 to 80 atoms): 84 to 676 s each on 16 vCPUs (AMD EPYC).", "HSE06+rVV10 single point in our DFT code, started from r²SCAN+rVV10's, with searches for lower electronic states, 5 runs (1 to 80 atoms): 16 to 47 s each on one H200.", "single points in our DFT code, with searches for lower electronic states, by r²SCAN+rVV10 (79 atoms): 225 s on 16 vCPUs (Intel Xeon).", "r²SCAN+rVV10 relaxation of the solid metal in our DFT code (1 atoms): 20 s on 8 vCPUs (AMD EPYC)."]}